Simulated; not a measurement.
{"formula": "Sr3Pd4As4", "space_group": "Immm", "property": "orbital make-up of the electronic states", "method": {"name": "r²SCAN, with Löwdin's projections of the states", "program": "our DFT code", "known_error": "In our tests on 61 crystals, our DFT code and VASP agreed within 0.05 eV on a centre and 1 point on a share nine times in ten, but another choice of orbitals often changes a share by 10 to 60% of itself, and typically moves a centre by 0.1 eV, or by 0.3 for an early metal's d and 0.7 for a metal's p."}, "notes": ["Our DFT code projects the states on free atoms' orbitals, made orthogonal by Löwdin's method, and our own script averages over energy, so counts and shares are approximate.", "A shell's centre is the mean energy of the middle 80% of its filled states, over all its element's atoms, and its marks are the means around their 10% and 90% points. Its count includes its share of the bonds, so a formally empty shell has one too.", "Energies are from the Fermi level, and states are counted down to −12 eV, or −17 for As 4s and As 4p. A shell may have gaps between its marks, so its centre is a mean and needn't be a level. Weight in a distant band can pull a mark far out, and the centre too.", "Densities of states are of both spins, and are converged to about 5%, except beside narrow peaks and in dips. Those at the Fermi level are averaged over about 0.1 eV, so beside a steep edge they take in its tail.", "The rest of the states lies in shells that aren't named, such as most elements' outer s, or in no orbital, as between the atoms. Most metals' empty p shells aren't projected on, so their neighbours' counts and shares take in part of that weight.", "The empty d shell of Sr is projected on for the shares, and not for the counts.", "The d shell of Sr is wide enough to take in part of the neighbours' states, so its weight at the Fermi level can be too high."], "values": {"filled_shells": {"Pd 4d": {"electrons_per_atom": 9.4, "centre_eV": -3.19, "lower_mark_eV": -4.8, "upper_mark_eV": -1.5}, "As 4s": {"electrons_per_atom": 1.7, "centre_eV": -11.35, "lower_mark_eV": -12.2, "upper_mark_eV": -6.3}, "As 4p": {"electrons_per_atom": 4.0, "centre_eV": -3.28, "lower_mark_eV": -5.3, "upper_mark_eV": -0.6}}, "states_at_the_fermi_level_per_eV_per_atom": 0.49, "mean_states_per_eV_per_atom_in_ranges_from_the_fermi_level": {"−1.5 to 0 eV": 0.53, "−0.3 to 0 eV": 0.51, "0 to 0.3 eV": 0.46, "0 to 1.5 eV": 0.31}, "shares_at_the_fermi_level_percent": {"As 4p": 42, "Pd 4d": 31, "Sr 4d": 16, "As 4s": 4, "the rest": 7}, "states_at_the_fermi_level_per_eV_per_atom_of_its_element": {"Sr 4d": 0.3, "Pd 4d": 0.42, "As 4s": 0.048, "As 4p": 0.57}}, "structure": {"cell": {"a": 4.368, "b": 4.387, "c": 25.001}, "sites": [["Sr", "2a", 0, 0, 0], ["Sr", "4j", 0.5, 0, 0.1483], ["Pd", "4i", 0, 0, 0.2488], ["Pd", "4j", 0.5, 0, 0.4025], ["As", "4i", 0, 0, 0.4486], ["As", "4j", 0.5, 0, 0.3037]], "relaxed_in": "r²SCAN", "starting_structure": "a calculated one from the Alexandria database"}, "ground_state": {"method": "r²SCAN", "program": "our DFT code", "energy_above_hull_meV_per_atom": 19, "magnetic_order": "none"}, "notes_on_the_results": {"notes": ["Within 1.5 eV of the Fermi level the density of states, per eV and atom and averaged over about 0.1 eV, is highest (0.62) at −0.70 eV. Within 1.5 eV of the Fermi level it is lowest (0.18) at +1.00 eV.", "The remaining notes are on the crystal's structure and ground state.", "The crystal lies 19 meV per atom above another structure of this formula, one from OQMD in space group Pmmm."]}, "run_times": {"this_property": ["Our DFT code, r²SCAN single point with density of states, 2 runs (11 atoms, 8×8×8 k-mesh, 15×15×15 k-mesh for the density of states): 1.7 to 2.1 min each on 16 vCPUs (Intel Xeon).", "Of these, the runs added for the analysis of the shells (methods run: r²SCAN) used 27 vCPU-minutes.", "Of these, the runs added for the analysis of the Fermi level (methods run: r²SCAN) used 33 vCPU-minutes.", "A calculation may also rest on runs that weren't added for it."]}}